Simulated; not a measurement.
{"formula": "DyAl", "space_group": "Pm-3m", "property": "plasma frequency and Fermi velocity", "method": {"name": "r²SCAN", "program": "Our DFT code and BoltzTraP2 26.3.1", "known_error": "In our tests on 28 metals, its plasma frequencies missed the measured ones by 13% in the median and were mostly too high, most of all in the magnets Fe and FeSn, at 1.7 and 2.6 times the measured."}, "notes": ["BoltzTraP2 interpolated the bands from 168 irreducible k-points. The sums over the Fermi surface are at 300 K, without spin–orbit coupling. The plasma frequency is Drude's, unscreened. All electrons are taken to have one mean free path λ, which isn't calculated. Correlations that make electrons heavier are left out.", "The remaining notes are on the crystal's structure and ground state.", "A real form can lie above another if it is made at high pressure or temperature. DFT can also misrank two forms, as r²SCAN puts rutile above anatase, and hcp Co above bcc.", "Dy is calculated as trivalent, with its 4f electrons held in the core, so their moment and levels are left out. Its PAW file is pslibrary's, regenerated with an added f projector that was set by agreement with VASP."], "structure": {"cell": {"a": 3.583}, "sites": [["Dy", "1a", 0, 0, 0], ["Al", "1b", 0.5, 0.5, 0.5]], "relaxed_in": "r²SCAN", "starting_structure": "a calculated one from the Materials Project"}, "values": {"plasma_frequency_eV": 3.9, "rms_fermi_velocity_1e5_m_per_s": 6.49, "resistivity_times_mean_free_path_1e-16_ohm_m2": 22.1}, "ground_state": {"method": "r²SCAN", "program": "our DFT code", "energy_above_hull_meV_per_atom": 37, "magnetic_order_without_4f_moments": "none"}, "notes_on_the_results": {"notes": ["On their own k-mesh, these sums have 0.32 states per eV and atom at the Fermi level.", "The remaining notes are on the crystal's structure and ground state.", "The crystal lies 37 meV per atom above another structure of this formula, one from the Materials Project in space group Pbcm."]}, "run_times": {"this_property": ["Our DFT code, r²SCAN single point with band energies, 3 runs (2 atoms, 11×11×11 k-mesh): from 5 s (bands at 70 k-points) to 7 s (bands at 320 k-points) on 4 vCPUs (AMD EPYC), summing to 17 s.", "BoltzTraP2, band interpolation and Boltzmann transport, 2 runs (2 atoms, 2 bands): 6 s (70 irreducible k-points) and 7 s (168 irreducible k-points) on 4 vCPUs (AMD EPYC).", "Together these used 2.0 vCPU-minutes."]}}